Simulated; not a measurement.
{"formula": "La2CrO6", "space_group": "C2/c", "property": "lattice thermal conductivity", "of": {"temperature_K": 600}, "method": {"name": "the phonons' Boltzmann equation with three-phonon, four-phonon and isotope scattering, and wave-like tunnelling between branches, on forces from r²SCAN", "program": "The DFT code, phono3py 4.13 and FourPhonon 1.3, with our own scripts for the force constants", "known_error": "In our tests near 300 K, some in PBEsol, crystals that were too anharmonic for this method or had imaginary modes came out at 0.3 to 4 times the measured value."}, "notes": ["An element's sites are numbered in the order in which the structure lists them.", "Wavevectors q are in the reciprocal axes of the conventional cell.", "The remaining notes are on the crystal's structure and ground state.", "The gap in r²SCAN is typically 20 to 30% too narrow, by our tests."], "caution": "Some of these results are doubtful; see the notes after them.", "values": {"conductivity_W_per_m_K": null}, "structure": {"cell": {"a": 14.443, "b": 4.403, "c": 8.447, "beta": 107.29}, "sites": [["La", "8f", 0.1697, 0.0077, 0.0847], ["Cr", "4e", 0, 0.4581, 0.25], ["O", "8f", 0.0013, 0.2368, 0.4074], ["O", "8f", 0.0978, 0.3329, 0.7976], ["O", "8f", 0.2437, 0.4791, 0.622]], "relaxed_in": "r²SCAN", "starting_structure": "a measured one from the Crystallography Open Database"}, "ground_state": {"method": "r²SCAN", "program": "dft", "energy_above_hull_meV_per_atom": 0, "magnetic_order": "none"}, "notes_on_the_results": {"notes": ["The conductivity isn't settled, since the calculation gives its phonons a mean width of 10.2% of their frequencies, which is too wide for the method, whose limit is 8%. That width may be the method's error, since the crystal has stiff bonds, with phonons up to 987 cm⁻¹, and where such bonds swing, as in a molecular ion, this method can overstate four-phonon scattering. Without four-phonon scattering, whose calculated rates are unsure once they are so high, the mean width would be 4.2%. The fitted force constants give no imaginary phonon.", "The solution itself came to 1.28 W/(m K), as a mean over directions. That and the figures below may be far off, and count as no values. In our tests, crystals that were too anharmonic mostly came out at 0.4 to 0.9 times their measured conductivities, but CuI at 4 times. The force constants were fitted to the forces in 78 randomly displaced supercells, with Born charges found by perturbation theory with r²SCAN.", "By direction, the solution came to 0.96 W/(m K) along a, 1.40 along b and 1.52 along c, and its principal values are 0.92, 1.40 and 1.52. The lowest lies 1° from the normal to b and c.", "The heat capacity is 2.68 MJ/(m³ K). In displacements as large as classical thermal motion's, the cubic forces are 21% of the harmonic ones. The strongest bonds set that figure, which says little of a loosely held atom. Over all the modes, most of which carry little heat, the phonons' widths are on average 10.2% of their frequencies, and would be 4.2% without four-phonon scattering. Four-phonon collisions make 28% of the scattering of those that carry the heat.", "Half of the heat is carried by phonons below 57 cm⁻¹, and nine tenths below 390, in a spectrum that reaches 987 and whose widest gap runs from 503 to 866. Half is carried by free paths of over 4.6 nm, in modes that hold 0.90% of the heat capacity. Half is carried by phonons that are faster than 2.6 km/s, and half by those that live longer than 1.7 ps. These medians follow whichever modes still carry the heat, so more scattering can raise them.", "By frequency, in steps of 50 cm⁻¹ from zero, the shares of the heat are 41, 27, 7, 4, 0, 3, 5, 4, 3 and 4%, with 2% above 500. By branch, counted from the lowest at each wavevector, the first 6 carry 14, 25, 21, 4, 2 and 2%, and the other 48 together 32%.", "These are the 8 modes with the largest shares of the heat on this mesh of 462 wavevectors, each with its number of equivalent wavevectors, its frequency, speed and lifetime, and their joint share: branch 3 at q = (0, 0, 1/7), ×2, 32 cm⁻¹, 5.3 km/s, 8.9 ps, 3.3%; branch 3 at q = (0, 1/11, 0), ×2, 36 cm⁻¹, 5.1 km/s, 7.1 ps, 3.2%; branch 3 at q = (0, 1/11, 1/7), ×4, 51 cm⁻¹, 5.3 km/s, 3.5 ps, 2.7%; branch 2 at q = (0, 1/11, 0), ×2, 23 cm⁻¹, 3.3 km/s, 13 ps, 2.5%; branch 3 at q = (1/3, 0, 0), ×2, 39 cm⁻¹, 4.7 km/s, 5.7 ps, 2.4%; branch 2 at q = (0, 1/11, 1/7), ×4, 24 cm⁻¹, 2.7 km/s, 10 ps, 2.1%; branch 2 at q = (0, 0, 1/7), ×2, 19 cm⁻¹, 3.2 km/s, 15 ps, 2.0%; branch 3 at q = (1/3, 0, −1/7), ×2, 45 cm⁻¹, 5.0 km/s, 3.4 ps, 1.5%. The modes nearest Γ also stand for the longer waves that the mesh misses, so their shares, and those of the lowest frequencies, depend on the mesh. The four-phonon rates are sampled at random, so the lifetime and share of a mode that is scattered mostly that way can be far off.", "It would be 53% higher without four-phonon scattering, the same with one isotope of each element, and the same by relaxation times. Tunnelling between modes gives 41% of it, or 0.52 W/(m K), which is left out of the shares of the heat above. Our own correction for the longest sound waves, which phono3py's mesh samples poorly, gives 8% of the conductivity. In grains of 100 nm, whose walls scatter every phonon, it is 1.20 W/(m K), or 94% as much. Of the heat in those grains, tunnelling aside, half is carried below 66 cm⁻¹ and nine tenths below 401, and the lowest three branches carry 56%. With the bulk crystal's tunnelling, the conductivity within such a grain is 0.91 W/(m K) along a, 1.31 along b and 1.43 along c. Tunnelling isn't calculated again for the mean values without four-phonon scattering, with one isotope of each element and in grains, but is held at 0.52 W/(m K).", "By the fitted force constants, the lowest optical mode at Γ is 79 cm⁻¹, with 70% of its kinetic energy on La and 24% on O (19% on O2); and the lowest mode of the waves that double the cell, at the zone-boundary point q = (1, 0, 0), is 46 cm⁻¹, moving the atoms mostly along b, with 85% of its kinetic energy on La and 14% on O (10% on O3).", "At 600 K its phonons are strongly damped. Heat then also shifts their frequencies, which is left out, and can change the value by a third or more. The widths and the four-phonon share may be too high, and the conductivity too low, since the crystal has stiff bonds, with phonons up to 987 cm⁻¹, and where such bonds swing, as in a molecular ion, this method can overstate four-phonon scattering.", "A separate calculation of its harmonic spectrum, by frozen waves, found no imaginary mode at its own wavevectors."]}, "run_times": {"this_property": ["Drawing of randomly displaced supercells: 3 s on 4 vCPUs (AMD EPYC).", "r²SCAN single point, 68 runs: from 10 s (54 atoms, 2×2×2 k-mesh) to 36 s (90 atoms, 4 k-points) on 16 vCPUs, summing to 19 min.", "r²SCAN single point, 14 runs: from 26 s to 33 s (both of those: 54 atoms, 6 k-points) on 4 vCPUs (AMD EPYC), summing to 6.8 min.", "r²SCAN DFPT permittivity and Born charges with their ground state (18 atoms, 72 k-points, further k-points of its own for the field's response): 18 s on 16 vCPUs (AMD EPYC).", "phono3py and FourPhonon, phonon Boltzmann transport with three-phonon scattering and randomly sampled four-phonon processes, after a fit of force constants to given forces (18 atoms, 462 three-phonon q-points): 6.5 min on 16 vCPUs (Intel Xeon).", "Together these used 7.4 vCPU-hours."]}}